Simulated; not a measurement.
{"formula": "FeBe5", "space_group": "F-43m", "property": "surface energy and work function", "of": {"face": "(1 1 0)", "termination": "half a plane of Be, with FeBe3 at 1.03 Å beneath it as cut"}, "method": {"name": "r²SCAN on a slab", "program": "dft", "known_error": "In our r²SCAN tests on four faces of Fe and Ni, work functions were 0.25 to 1.0 eV too low, and Fe's mean surface energy matched measurement; other magnets' are untested."}, "notes": ["The slab was started in the crystal's magnetic order, and no other was tried at the face.", "The surface stress is rough: in our test on one face of a metal, it went from 0.8 to 1.9 N/m with the mesh and the thickness.", "The moments are sizes, for each element's outermost atoms, however deep those lie. Each is within a sphere whose radius is about 0.4 of its atom's shortest bond, so a change in that bond at the face changes the value by that alone.", "The cut leaves half of one plane on each side, and a face that ends in a whole plane can have very different values.", "The cut breaks 57.5 Be–Be (2.08 to 2.46 Å) and 32.9 Fe–Be (2.42 to 2.54 Å) bonds per nm², for the two new faces together.", "The slab is bare and stoichiometric. A learned potential (PET-OMat) chose its cut and starting positions, from which r²SCAN relaxed it. A reconstruction may have been missed, and no other thickness was tried.", "The remaining notes are on the crystal's structure and ground state.", "A real form can lie above another if it is made at high pressure or temperature. DFT can also misrank two forms, as r²SCAN puts rutile above anatase, and hcp Co above bcc.", "r²SCAN puts the magnetic metals Cr, Fe and Co too low in energy beside many of their compounds, so one that has been made can seem unstable, most of all where that element is among its competing phases.", "r²SCAN can give a metal moments that are too large, or that the real one lacks, and can choose the wrong order."], "caution": "The crystal's structure or ground state is in some doubt; see the notes after the results.", "structure": {"cell": {"a": 5.871}, "sites": [["Fe", "4a", 0, 0, 0], ["Be", "4c", 0.25, 0.25, 0.25], ["Be", "16e", 0.6256, 0.6256, 0.6256]], "relaxed_in": "r²SCAN", "starting_structure": "a calculated one from the Materials Project", "slab": {"atoms": 72, "thickness_A": 12.5, "surface_cell": {"a": 7.18, "b": 7.18, "gamma": 70.8}}}, "values": {"surface_energy_J_per_m2": 2.3, "work_function_eV": 4.48, "tensile_surface_stress_averaged_over_directions_N_per_m": 1.5, "outer_atoms_move_out_from_slab_middle_A": {"Be": -0.14}, "moment_within_spheres_of_topmost_atoms_μB": {"Fe": 2.37}, "their_moment_within_spheres_in_the_crystal_μB": {"Fe": 2.3}}, "ground_state": {"method": "r²SCAN", "program": "dft", "energy_above_hull_meV_per_atom": 77, "magnetic_order": "antiferromagnetic"}, "notes_on_the_results": {"notes": ["Another cut of this face gives 2.24 J/m², as the mean of its two sides.", "The remaining notes are on the crystal's structure and ground state.", "Another structure of this formula, one from Alexandria in space group Cmmm, lies 29 meV per atom below the crystal.", "In its magnetic order, a distortion strains the crystal by up to 0.3% and shifts atoms by up to 0.02 Å, which is averaged out in the structure that is given."]}, "run_times": {"this_property": ["The learned potential PET-OMat, first guess at the structure, which DFT may not use (24 atoms): 10 s on 4 vCPUs (Intel Xeon).", "The learned potential PET-OMat, screening and relaxations of candidate slabs, 4 runs: from 40 s (at most 96 atoms, 1 face) to 3.4 min (at most 96 atoms, 4 faces) on 16 vCPUs (AMD EPYC), summing to 7.1 min.", "r²SCAN relaxation in a fixed cell, 5 runs (spin-polarised, cell with vacuum): from 2.1 min (48 atoms, 49 k-points, 4 steps) to 7.0 min (96 atoms, 28 k-points, 6 steps) on 16 vCPUs (Intel Xeon), summing to 23 min.", "r²SCAN single point, 9 runs (spin-polarised): from 51 s (24 atoms, 1,024 k-points) to 8.0 min (48 atoms, 600 k-points) on 16 vCPUs (Intel Xeon), summing to 34 min.", "Together these used 17 vCPU-hours.", "These runs were for 5 cuts of its faces together."]}}